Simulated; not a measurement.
{"formula": "TmSb", "space_group": "Fm-3m", "property": "optical response and colour of a metal", "method": {"name": "r²SCAN+rVV10", "program": "our DFT code", "known_error": "In our tests on 21 metals, its reflectance near 633 nm missed the measured one by 4 percentage points in the median, but by 19 to 28 in copper, TiN and AuAl₂, and in an earlier test by 38 in VN."}, "notes": ["The spectrum is that of independent particles, without local fields or spin–orbit coupling. The free electrons' damping isn't calculated, but taken as 0.1 eV. The transitions between bands are smeared by 0.1 eV, and their lifetimes, which would smooth peaks and dips, are left out.", "A reflectance is a flat surface's at normal incidence, and the colour is that of its mirror reflection in daylight. They and ε are means over polarisations. The film is free-standing and has that mean ε, and the sunlight is AM1.5G. The sphere is far smaller than the wavelength, and a value for a range is a mean over photon energy.", "The 4f electrons of Tm are held in the core, so every transition from or to them is missing.", "The lowest plasmon is taken as the first energy at which ε₁ rises through zero with an ε₂ under 2, or under 5 if that zero is sharp. The strongest peak of energy loss can lie far higher. Over 8 eV ε₁ often grazes zero, so the plasmon can be many eV wide, and another zero could have counted. Its energy hasn't been tested against measurement.", "The remaining notes are on the crystal's structure and ground state.", "Tm is calculated as trivalent, with its 4f electrons held in the core, so their moment and levels are left out. Its PAW file is pslibrary's, regenerated with an added f projector that was set by agreement with VASP.", "The ground state's values with spin–orbit coupling are our DFT code's without it, plus the changes that VASP finds in r²SCAN, since our DFT code can't add it with our PAW files that hold 4f electrons in the core."], "structure": {"cell": {"a": 6.083}, "sites": [["Tm", "4a", 0, 0, 0], ["Sb", "4b", 0.5, 0.5, 0.5]], "relaxed_in": "r²SCAN+rVV10", "starting_structure": "a measured one from the Crystallography Open Database"}, "values": {"unscreened_plasma_energy_of_free_electrons_eV": 2.43, "lowest_plasmon_eV": 15.67, "interband_onset_eV": null, "reflectance_percent": {"450 nm": 39, "550 nm": 39, "633 nm": 40, "650 nm": 40}, "permittivity_at_633_nm": {"ε1": 8.6, "ε2": 12}, "interband_ε2": {"0.5 eV": 4.8, "0.75 eV": 0.72, "1 eV": 4.8, "1.25 eV": 15, "1.5 eV": 14, "2 eV": 12, "3 eV": 11, "5 eV": 13}, "colour_CIELAB": {"L*": 69, "a*": 1, "b*": 1, "C*": 1}, "sunlight_absorbed_by_an_opaque_piece_percent": 60, "daylight_through_a_10_nm_film_percent": 35, "absorption_of_a_small_sphere_in_water_um2_per_um3": {"400 to 700 nm": 12, "700 to 1350 nm": 4.2}, "mean_interband_ε2_from_800_to_2500_nm": 7.8}, "ground_state": {"method": "r²SCAN+rVV10", "program": "our DFT code", "energy_above_hull_meV_per_atom": 0, "magnetic_order_without_4f_moments": "none"}, "notes_on_the_results": {"notes": ["The mean ε₁ first rises through zero at 0.62 eV, but with an ε₂ of 4.4 that is too damped to count as a plasmon. With such a loss a zero counts only if its width is under a fifth of its energy, and this one's width is 0.14 eV, which depends on the assumed damping. The lowest zero that is sharp, or has little loss, is the plasmon at 15.67 eV.", "Up to 8 eV, the mean ε₂ of the transitions between bands has local peaks of 15 at 1.4 eV, 13 at 5.0 eV and 7.5 at 7.4 eV. It is already over 1 at 0.3 eV, the lowest energy that is looked at, so no onset is given. A clear window, in which it stays under 1 just above the plasmon, is looked for only where the plasmon lies under 5 eV.", "Between 0.5 and 5 eV, a small sphere of it in water absorbs with its most prominent peak at 0.59 eV, where its cross-section for each volume is 11 μm² per μm³ and ε is −1.9 + 5.3i. By 5 eV that cross-section has risen further, to 40. The sphere's plasmon needs ε₁ near −3.5 and a small ε₂."]}, "run_times": {"this_property": ["Our DFT code, r²SCAN+rVV10 single point with independent-particle optics (2 atoms, 1,024 k-points, 22 empty bands): 12 s on 4 vCPUs (AMD EPYC)."]}}